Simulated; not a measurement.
{"formula": "SrCa3Rh8", "space_group": "R3m", "property": "relaxed structure and formation energy", "method": {"name": "r²SCAN", "program": "dft", "known_error": "On alloys and other crystals with few anions or none in our tests, it missed measured formation enthalpies by 0.05 eV per atom and volumes by 1.5% on average. Its competing phases and elements may have used any of our builds. Put on one zero, their energies agreed within 0.13 meV per atom in nine of ten, but about one magnetic run in fifty ended in another state."}, "notes": ["A learned potential took the relaxation's first steps, and DFT finished it. No distortion of lower symmetry was looked for, except any that an order of spins or orbitals brings, so the crystal may be unstable against one.", "The hull is built from a list of measured and predicted phases of these elements, in the same method. Most of those were relaxed by a learned potential and then loosely by DFT, which in a few left the potential's cell as it was.", "In our tests the cohesive energies of 22 transition metals missed by 0.4 eV per atom on average, and a compound carries its elements' errors in proportion.", "The states at the Fermi level are averaged over about 0.1 eV.", "A label such as Ca1 counts that element's sites, in the structure's order.", "The formation energy is relative to fcc Sr (ferromagnetic in r²SCAN, unlike the real metal; the moments lower that metal by about 8 meV per Sr atom), fcc Ca and fcc Rh.", "Our list of phases has no other structure of this formula, so none was compared."], "caution": "Some of these results are doubtful; see the notes after them.", "values": {"formation_energy_eV_per_atom": -0.394, "energy_above_hull_meV_per_atom": 12, "cohesive_energy_eV_per_atom": 4.69, "band_gap_eV": 0.0, "states_at_fermi_level_per_eV_per_atom": 0.78, "unenhanced_sommerfeld_coefficient_mJ_per_K2_per_mol_of_atoms": 1.84, "density_g_per_cm3": 7.95, "volume_Å3_per_atom": 17.94, "magnetic_order": "ferromagnetic", "kind_of_order_is_decided_in_this_method": false, "net_moment_μB_per_formula_unit": 2.02, "dimensions_of_bonding": 3, "is_polar": true, "nearest_neighbours_Å": {"Rh–Rh": 2.65, "Ca–Rh": 3.08, "Sr–Rh": 3.13}, "neighbours": {"Sr": "12 Rh (3 at 3.13, 6 at 3.15 and 3 at 3.16 Å) and 4 Ca (3 at 3.27 and 1 at 3.29 Å)", "Ca1": "12 Rh (3 at 3.08, 6 at 3.12 and 3 at 3.13 Å), 3 Ca at 3.27 Å and 1 Sr at 3.29 Å", "Ca2": "12 Rh (3 at 3.09, 6 at 3.11 and 3 at 3.13 Å) and 4 Ca (1 at 3.25 and 3 at 3.27 Å)", "Ca3": "12 Rh (3 at 3.13, 6 at 3.14 and 3 at 3.18 Å), 1 Ca at 3.25 Å and 3 Sr at 3.27 Å", "Rh1": "6 Rh (3 at 2.68 and 3 at 2.70 Å), 3 Sr at 3.13 Å and 3 Ca at 3.13 Å [icosahedron]", "Rh2": "6 Rh at 2.65 Å and 6 Ca at 3.13 Å [icosahedron]", "Rh3": "6 Rh at 2.65 to 2.70 Å, 4 Ca (1 at 3.09, 2 at 3.12 and 1 at 3.18 Å) and 2 Sr at 3.15 Å [icosahedron]", "Rh4": "6 Rh (3 at 2.65, 1 at 2.68 and 2 at 2.69 Å), 5 Ca (1 at 3.08, 2 at 3.11 and 2 at 3.14 Å) and 1 Sr at 3.16 Å [icosahedron]"}, "lowest_mixture_of_other_formulas": [{"formula": "CaRh2", "space_group": "P6_3/mmc", "share_of_atoms": 0.75, "formation_energy_eV_per_atom": -0.448, "structure_is_by_analogy": true}, {"formula": "SrRh2", "space_group": "Fd-3m", "share_of_atoms": 0.25, "formation_energy_eV_per_atom": -0.278, "structure_is_from": "the Materials Project"}], "energy_above_that_mixture_meV_per_atom": 12}, "structure": {"cell": {"a": 5.343, "c": 26.126}, "sites": [["Sr", "3a", 0, 0, 0], ["Ca", "3a", 0, 0, 0.1258], ["Ca", "3a", 0, 0, 0.5002], ["Ca", "3a", 0, 0, 0.6245], ["Rh", "3a", 0, 0, 0.3125], ["Rh", "3a", 0, 0, 0.8128], ["Rh", "9b", 0.1658, 0.8342, 0.3974], ["Rh", "9b", 0.1679, 0.8321, 0.8947]], "relaxed_in": "r²SCAN", "before_relaxation": {"source": "a calculated one from the Alexandria database", "space_group": "R3m", "cell": {"a": 5.383, "c": 26.434}, "sites": [["Sr", "3a", 0, 0, 0], ["Ca", "3a", 0, 0, 0.1256], ["Ca", "3a", 0, 0, 0.5002], ["Ca", "3a", 0, 0, 0.6243], ["Rh", "3a", 0, 0, 0.3124], ["Rh", "3a", 0, 0, 0.8127], ["Rh", "9b", 0.1657, 0.8343, 0.3973], ["Rh", "9b", 0.1679, 0.8321, 0.8946]]}}, "notes_on_the_results": {"notes": ["The relaxed crystal is itself among the listed phases, one from Alexandria.", "The magnetic order is undecided, since the lowest states are too close to rank with confidence. DFT often gives a metal weak moments that the real one lacks, so this one's may not be real."]}, "run_times": {"relaxation_and_ground_state": ["The learned potential PET-MAD, first guess at the structure, which DFT may not use (12 atoms): 17 s on 4 vCPUs (AMD EPYC).", "r²SCAN single point, 12 runs (12 atoms): from 15 s (196 k-points, light settings) to 63 s (196 k-points, spin-polarised, light settings) on 4 vCPUs, summing to 7.5 min.", "r²SCAN single point, 7 runs (spin-polarised): from 21 s (12 atoms, 500 k-points) to 1.7 min (24 atoms, 100 k-points, light settings) on 16 vCPUs (AMD EPYC), summing to 5.9 min.", "r²SCAN relaxation (12 atoms, 196 k-points, 4 steps): 13 s on 16 vCPUs (AMD EPYC).", "r²SCAN single point with band energies (12 atoms, 500 k-points, bands at 98 k-points, spin-polarised): 38 s on 16 vCPUs (AMD EPYC).", "Together these used 2.3 vCPU-hours."]}}